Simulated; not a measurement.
{"formula": "CeMnO(AsO4)", "space_group": "C2/c", "property": "magnetic ground state among collinear orders", "method": {"name": "r²SCAN+U (U = 1 eV on Ce and 1.7 eV on Mn)", "program": "dft", "known_error": "On oxides and halides with a U in our tests, it told rightly whether a magnet has a net moment or is an antiferromagnet in 158 of 184, missed measured ordered moments by 0.3 μB on average, and gave an order to 10 of 11 that really have none."}, "notes": ["The moments are spins alone, and a site's is that within a sphere whose radius is about 0.4 of its atom's shortest bond.", "The electrons with a U may settle in several states, and this is the lowest that a search found in this cell. The moment on Ce is the spin alone, without the orbital moment, which opposes the spin and is usually larger.", "In our tests on oxides, the gap in r²SCAN with a U missed measured ones by 0.5 eV on average, and was about as often too wide as too narrow."], "caution": "Some of these results are doubtful; see the notes after them.", "values": {"magnetic_order": "ferromagnetic", "kind_of_order_is_decided_in_this_method": false, "net_moment_μB_per_formula_unit": 6.0, "magnetisation_T": 0.52, "site_moments_μB": {"Ce": 0.94, "Mn": 3.89}, "list_of_orders": [{"order": "spins opposed in half of the Mn–Mn pairs at 4.42 Å, all at 5.14 Å and none of the Ce–Ce pairs at 4.01 Å", "energy_meV_per_magnetic_atom": -0.1}, {"order": "spins opposed in all of the Mn–Mn pairs at 4.42 Å, none at 5.14 Å and none of the Ce–Ce pairs at 4.01 Å", "energy_meV_per_magnetic_atom": -0.1}, {"order": "parallel spins", "energy_meV_per_magnetic_atom": 0}, {"order": "Ce opposed to Mn", "energy_meV_per_magnetic_atom": 4.0}]}, "structure": {"cell": {"a": 8.495, "b": 9.076, "c": 8.022, "beta": 118.68}, "sites": [["Ce", "4a", 0, 0, 0], ["Mn", "4e", 0, 0.3231, 0.25], ["As", "4e", 0, 0.6345, 0.25], ["O", "4e", 0, 0.1135, 0.25], ["O", "8f", 0.0074, 0.2625, 0.5799], ["O", "8f", 0.1713, 0.4916, 0.8433]], "relaxed_in": "r²SCAN+U (U = 1 eV on Ce and 1.7 eV on Mn)", "starting_structure": "a calculated one from the Alexandria database"}, "ground_state": {"method": "r²SCAN+U", "program": "dft", "energy_above_hull_meV_per_atom": 160}, "notes_on_the_results": {"notes": ["By their coarse meshes of k-points, the list's energies can be several meV off.", "The magnetic order is undecided, since the lowest states are too close to rank with confidence. One of them has opposed spins and no net moment, and the values are for another.", "No state is clearly lower than this one, of those found from ten collinear starts. The list's distances and energies, per Ce or Mn atom, are from rougher runs with fewer k-points, on the structure relaxed from parallel spins. With the full k-points, and relaxed only where that promised a gain, the best other state lies 0.1 meV per Ce or Mn atom lower. That is so slight that parallel spins are shown by convention. The gap depends on the order: in r²SCAN+U and on the same k-points, another state, with opposed spins and no net moment, has a gap that is 0.16 eV wider. In the rougher runs, an opposed order at +1.1 meV per Ce or Mn atom has a gap in r²SCAN+U that is 0.24 eV wider than parallel spins'. The list leaves out further states, from +1.1 up."]}}